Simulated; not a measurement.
{"series": "Mo(CH2CCH2)*, on the clean faces of conductors", "what_changes": "the face", "about": "These values are gathered from the members' own records, and the series may have further members that aren't given here. A pair of members is compared in the methods that have both. The methods disagree on it if two put it in opposite orders, each by more than any stated margin, and it's otherwise too close to tell if one is within that margin. Signs are counted likewise. A percentage is null where the mean size is within the margin. Agreement between methods doesn't show that they're right.", "quantities": [{"quantity": "the energy of Mo(solid) + 3 CH4(g) → Mo(CH2CCH2)* + 4 H2(g), in eV", "methods_and_checks": ["Plane-wave PAW DFT. rev-vdW-DF2 made the structures and vibrations, from starts that learned potentials proposed, and r²SCAN+rVV10, optB88-vdW and RPBE are single points on those structures. optB88-vdW is close kin to rev-vdW-DF2, so their agreement shows little, and RPBE has no dispersion, so it binds large fragments too weakly. A star marks what is adsorbed. Each fragment is alone in its cell on a clean face, where a film that grows is crowded and rough. Energies are electronic, with no zero-point energy unless they say so. Against 9 binding energies of H, O and small molecules on Ru, Rh and Ir, derived from measurements, the mean absolute error was 0.33 eV (29% of the mean size) in rev-vdW-DF2, 0.49 (43%) in r²SCAN+rVV10, 0.33 (29%) in optB88-vdW and 0.29 (25%) in RPBE. In rev-vdW-DF2, all of them were too strong. RPBE's error is mostly that of NH₃ and two alkanes, which it binds too weakly or not at all. In rev-vdW-DF2, 7 differences between them of over 0.2 eV (0.61 on average) were 25% off, and 100% had the right sign. So rev-vdW-DF2 missed our pass mark (0.2 eV and 25%, with differences under 50% off and 85% right in sign). Trends between faces are barely tested. No measured case had a halogen, a precursor or a large ligand, or was on Mo or a compound. In all 26 whole reactions that were checked against tabulated enthalpies (of metal halides, carbonyls and RuO₄), all four methods put the way from the gaseous precursor to the film too far uphill, by a mean 1.6 to 1.9 eV a molecule (47% to 57% of the mean size). Their spread doesn't show this error, and how it's shared among the steps is unknown."], "members": [{"member": "Mo(111)", "rev-vdW-DF2": 2.03, "r²SCAN+rVV10": 2.17, "optB88-vdW": 2.11, "RPBE": 3.08}, {"member": "Mo(321)", "rev-vdW-DF2": 2.18, "r²SCAN+rVV10": 2.39, "optB88-vdW": 2.25, "RPBE": 3.33}], "agreement": {"margin": 0.05, "all methods but RPBE": {"on_each_member's_sign": {"agree": 2, "disagree": 0}, "on_each_pair's_order": {"agree": 1, "disagree": 0}}, "all methods": {"on_each_member's_sign": {"agree": 2, "disagree": 0}, "on_each_pair's_order": {"agree": 1, "disagree": 0}}, "r²SCAN+rVV10 against rev-vdW-DF2": {"on_each_member's_sign": {"agree": 2, "disagree": 0}, "on_each_pair's_order": {"agree": 1, "disagree": 0}, "mean_difference": 0.175, "mean_absolute_difference_as_percent_of_the_mean_size": 8.3, "mean_absolute_difference_in_changes_between_members_as_percent_of_their_mean_size": 46.7}, "optB88-vdW against rev-vdW-DF2": {"on_each_member's_sign": {"agree": 2, "disagree": 0}, "on_each_pair's_order": {"agree": 1, "disagree": 0}, "mean_difference": 0.075, "mean_absolute_difference_as_percent_of_the_mean_size": 3.6, "mean_absolute_difference_in_changes_between_members_as_percent_of_their_mean_size": 6.7}, "RPBE against rev-vdW-DF2": {"on_each_member's_sign": {"agree": 2, "disagree": 0}, "on_each_pair's_order": {"agree": 1, "disagree": 0}, "mean_difference": 1.1, "mean_absolute_difference_as_percent_of_the_mean_size": 52.3, "mean_absolute_difference_in_changes_between_members_as_percent_of_their_mean_size": 66.7}}}]}